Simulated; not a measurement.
{"formula": "HfVF6", "space_group": "C2/m", "property": "surface energy and band edges", "of": {"face": "(1 1 0)", "termination": "half a plane of F, with half a plane of F at 0.13 Å, half a plane of F at 0.26 Å, half a plane of Hf at 1.28 Å, half a plane of F at 2.30 Å, half a plane of F at 2.43 Å, half a plane of F at 2.56 Å and V at 3.62 Å beneath it as cut"}, "method": {"name": "r²SCAN+U (U = 1 eV on V) on a slab", "program": "dft"}, "notes": ["The cut isn't flat, but goes round some atoms.", "The cut breaks 10.7 V–F (2.07 Å) bonds per nm², for the two new faces together.", "With a U, the d or f electrons at a face may have several states, and no other was sought.", "The slab is bare and stoichiometric. A learned potential (PET-OMat) chose its cut and starting positions, from which r²SCAN+U relaxed it, with its middle held.", "The values leave out spin–orbit coupling.", "The remaining notes are on the crystal's structure and ground state.", "In our tests on five chlorides and bromides, the gap in r²SCAN with a U was up to 1.5 eV too narrow. We have tested no fluoride, whose gap may be several eV too narrow.", "r²SCAN+U can choose the wrong magnetic order, or give one to a crystal that really has none."], "caution": "Some of these results are doubtful; see the notes after them.", "values": {"surface_energy_J_per_m2": null, "ionisation_energy_eV": null, "electron_affinity_eV": null}, "structure": {"cell": {"a": 9.853, "b": 5.761, "c": 5.687, "beta": 125.25}, "sites": [["Hf", "2a", 0, 0, 0], ["V", "2d", 0, 0.5, 0.5], ["F", "4i", 0.2454, 0, 0.1891], ["F", "8j", 0.0281, 0.2454, 0.2737]], "relaxed_in": "r²SCAN+U (U = 1 eV on V)", "starting_structure": "a calculated one from the Alexandria database", "slab": {"atoms": 48, "thickness_A": 14.1, "surface_cell": {"a": 5.71, "b": 9.86, "gamma": 90.2}}}, "ground_state": {"method": "r²SCAN+U", "program": "dft", "energy_above_hull_meV_per_atom": 0, "magnetic_order": "antiferromagnetic"}, "notes_on_the_results": {"notes": ["More than 3.5 Å below the face, neighbouring atoms move 0.9 Å against each other as the slab relaxes, so it may no longer be a piece of this crystal. So its figures are unreliable, and none is given as a value."], "on_the_method": {"known_error": "None applies, since it gives no value."}}, "run_times": {"this_property": ["The learned potential PET-OMat, first guess at the structure, which DFT may not use (16 atoms): 12 s on 4 vCPUs (AMD EPYC).", "The learned potential PET-OMat, screening and relaxations of candidate slabs, 3 runs (at most 96 atoms): from 3.0 min (1 face) to 9.4 min (12 faces) on 16 vCPUs (AMD EPYC), summing to 17 min.", "r²SCAN+U relaxation in a fixed cell, 5 runs (spin-polarised, cell with vacuum): from 56 s (32 atoms, 9 k-points, 5 steps) to 2.2 min (80 atoms, 4 k-points, 6 steps) on 16 vCPUs (Intel Xeon), summing to 7.7 min.", "r²SCAN+U single point, 10 runs (spin-polarised): from 4 s (16 atoms, 54 k-points) to 2.6 min (48 atoms, 12 k-points, cell with vacuum) on 16 vCPUs, summing to 8.1 min.", "r²SCAN+U single point with band energies, 3 runs (spin-polarised): from 9 s (16 atoms, 36 k-points, bands at 1 k-point) to 2.5 min (80 atoms, 9 k-points, bands at 20 k-points, cell with vacuum) on 16 vCPUs, summing to 4.4 min.", "r²SCAN+U single point with band energies (16 atoms, 24 k-points, bands at 1 k-point, spin-polarised): 20 s on 4 vCPUs (Intel Xeon).", "HSE06 single point with band energies (16 atoms, 24 k-points, bands at 2 k-points, spin-polarised): 26 s on 16 vCPUs (Intel Xeon).", "HSE06 single point, 2 runs (spin-polarised, cell with vacuum): 3.2 min (32 atoms, 9 k-points) and 3.2 min (48 atoms, 4 k-points) on 16 vCPUs (Intel Xeon).", "Together these used 12 vCPU-hours.", "These runs were for 3 cuts of its faces together."]}}